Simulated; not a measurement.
{"series": "Exchange of Me in TaMe5 with a co-reactant, in the gas", "what_changes": "the co-reactant", "about": "These values are gathered from the members' own records, and the series may have further members that aren't given here. A pair of members is compared in the methods that have both. The methods disagree on it if two put it in opposite orders, each by more than any stated margin, and it's otherwise too close to tell if one is within that margin. Signs are counted likewise. A percentage is null where the mean size is within the margin. Agreement between methods doesn't show that they're right.", "quantities": [{"quantity": "the reaction's enthalpy at 298 K, in kJ/mol", "methods_and_checks": ["Single points, in Gaussian bases, on PBE0-D3(BJ) structures, with shared vibrational and spin–orbit terms. CCSD(T) is in a triple-zeta basis, with MP2's correction to quadruple zeta. A member may never have been made. The check that follows covers only the members that are marked as within it. On 30 measured exchange enthalpies (nearly all the mean, per ligand, of replacing all of a centre's halides, methyls or hydrides with HF or water), ωB97M-V is off by a mean of 5 kJ/mol (11%), and passes the marks that were set beforehand."], "members": [{"member": "HF, which leaves F on the centre and gives H–Me", "note": "It's within the check.", "ωB97M-V": -211.1, "PBE0-D3(BJ)": -203.3, "r²SCAN-D4": -219.5, "ωB97M(2)": -211.0, "CCSD(T)": -209.6}, {"member": "NH3, which leaves NH2 on the centre and gives H–Me", "ωB97M-V": -112.0, "PBE0-D3(BJ)": -106.9, "r²SCAN-D4": -109.9, "ωB97M(2)": -113.5, "CCSD(T)": -114.7}, {"member": "H2O, which leaves OH on the centre and gives H–Me", "ωB97M-V": -171.0, "PBE0-D3(BJ)": -165.1, "r²SCAN-D4": -176.5, "ωB97M(2)": -174.4, "CCSD(T)": -175.5}, {"member": "H2S, which leaves SH on the centre and gives H–Me", "ωB97M-V": -124.3, "PBE0-D3(BJ)": -128.6, "r²SCAN-D4": -129.9, "ωB97M(2)": -129.7, "CCSD(T)": -128.9}], "agreement": {"margin": 4.0, "all methods": {"on_each_member's_sign": {"agree": 4, "disagree": 0}, "on_each_pair's_order": {"agree": 6, "disagree": 0}}, "PBE0-D3(BJ) against ωB97M-V": {"on_each_member's_sign": {"agree": 4, "disagree": 0}, "on_each_pair's_order": {"agree": 6, "disagree": 0}, "mean_difference": 3.62, "mean_absolute_difference_as_percent_of_the_mean_size": 3.7, "mean_absolute_difference_in_changes_between_members_as_percent_of_their_mean_size": 10.8}, "r²SCAN-D4 against ωB97M-V": {"on_each_member's_sign": {"agree": 4, "disagree": 0}, "on_each_pair's_order": {"agree": 6, "disagree": 0}, "mean_difference": -4.35, "mean_absolute_difference_as_percent_of_the_mean_size": 3.5, "mean_absolute_difference_in_changes_between_members_as_percent_of_their_mean_size": 9.2}, "ωB97M(2) against ωB97M-V": {"on_each_member's_sign": {"agree": 4, "disagree": 0}, "on_each_pair's_order": {"agree": 6, "disagree": 0}, "mean_difference": -2.55, "mean_absolute_difference_as_percent_of_the_mean_size": 1.7, "mean_absolute_difference_in_changes_between_members_as_percent_of_their_mean_size": 5.3}, "CCSD(T) against ωB97M-V": {"on_each_member's_sign": {"agree": 4, "disagree": 0}, "on_each_pair's_order": {"agree": 6, "disagree": 0}, "mean_difference": -2.58, "mean_absolute_difference_as_percent_of_the_mean_size": 2.2, "mean_absolute_difference_in_changes_between_members_as_percent_of_their_mean_size": 5.8}}}, {"quantity": "the saddle point's enthalpy over the separate reactants at 298 K, in kJ/mol", "methods_and_checks": ["Single points, in Gaussian bases, on PBE0-D3(BJ) structures, with shared vibrational and spin–orbit terms. CCSD(T) is in a triple-zeta basis, with MP2's correction to quadruple zeta. A member may never have been made. The check that follows covers only the members that are marked as within it. A check on 9 measured activation energies (of β-hydride elimination from alkyls of B, Al and Ga, and of the decay of SiH4, Si2H6 and GeH4) missed its marks, as only 5 gave a saddle in PBE0. With ωB97M-V added for such saddles, 9 of the same cases give one, and ωB97M-V is off by a mean of 10 kJ/mol (6.3%), and most on Si2H6, whose saddle lies under its products. Its changes between like molecules are 83% off, and too few are clear for a verdict. Any complex of the two reactants isn't calculated here. Where a Lewis acid meets a base such as NH3 or H2O, the barrier from their complex can be higher by 100 kJ/mol or more."], "members": [{"member": "HF, which leaves F on the centre and gives H–Me", "note": "The saddle lies below the separate reactants, which first bind to each other.", "ωB97M-V": -11.9, "PBE0-D3(BJ)": -9.8, "r²SCAN-D4": -19.8, "ωB97M(2)": -10.1, "CCSD(T)": -6.3}, {"member": "NH3, which leaves NH2 on the centre and gives H–Me", "ωB97M-V": 35.2, "PBE0-D3(BJ)": 29.5, "r²SCAN-D4": 26.9, "ωB97M(2)": 32.8, "CCSD(T)": 33.2}, {"member": "H2O, which leaves OH on the centre and gives H–Me", "ωB97M-V": 6.9, "PBE0-D3(BJ)": 5.5, "r²SCAN-D4": -2.6, "ωB97M(2)": 6.2, "CCSD(T)": 8.1}, {"member": "H2S, which leaves SH on the centre and gives H–Me", "ωB97M-V": 26.8, "PBE0-D3(BJ)": 13.6, "r²SCAN-D4": 15.2, "ωB97M(2)": 21.2, "CCSD(T)": 22.0}], "agreement": {"margin": 4.0, "all methods": {"on_each_member's_sign": {"agree": 3, "disagree": 0, "too_close_to_tell": 1}, "on_each_pair's_order": {"agree": 6, "disagree": 0}}, "PBE0-D3(BJ) against ωB97M-V": {"on_each_member's_sign": {"agree": 4, "disagree": 0}, "on_each_pair's_order": {"agree": 6, "disagree": 0}, "mean_difference": -4.55, "mean_absolute_difference_as_percent_of_the_mean_size": 27.7, "mean_absolute_difference_in_changes_between_members_as_percent_of_their_mean_size": 31.1}, "r²SCAN-D4 against ωB97M-V": {"on_each_member's_sign": {"agree": 3, "disagree": 0, "too_close_to_tell": 1}, "on_each_pair's_order": {"agree": 6, "disagree": 0}, "mean_difference": -9.33, "mean_absolute_difference_as_percent_of_the_mean_size": 46.2, "mean_absolute_difference_in_changes_between_members_as_percent_of_their_mean_size": 7.6}, "ωB97M(2) against ωB97M-V": {"on_each_member's_sign": {"agree": 4, "disagree": 0}, "on_each_pair's_order": {"agree": 6, "disagree": 0}, "mean_difference": -1.73, "mean_absolute_difference_as_percent_of_the_mean_size": 13.0, "mean_absolute_difference_in_changes_between_members_as_percent_of_their_mean_size": 14.8}, "CCSD(T) against ωB97M-V": {"on_each_member's_sign": {"agree": 4, "disagree": 0}, "on_each_pair's_order": {"agree": 6, "disagree": 0}, "mean_difference": 0.0, "mean_absolute_difference_as_percent_of_the_mean_size": 16.8, "mean_absolute_difference_in_changes_between_members_as_percent_of_their_mean_size": 21.3}}}]}